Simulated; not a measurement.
{"formula": "Co2AuZn3", "space_group": "Cmmm", "property": "Bader charges", "method": {"name": "r²SCAN, with Bader's analysis of the density", "program": "our DFT code", "known_error": "In our tests on over 100 crystals, our DFT code's and VASP's mean charges of an element differed by 0.01 e in the median, and by about 0.3 e at most, in perchlorates, where our DFT code's match a calculation with all the electrons."}, "notes": ["Sites are numbered by element in the order of the structure's list, and are given only where an element's atoms differ by 0.05 e or more.", "A Bader charge is not an oxidation state: in a salt it's usually smaller, and in an alloy it also counts how the atoms share the space.", "Our own script averages the atoms' charges, and gives any maximum of the density on a bond between two like atoms of a non-metal or metalloid to those atoms.", "Electrons between the atoms, as in an electride, count as an atom's unless the density has a maximum there.", "The values leave out spin–orbit coupling.", "The remaining notes are on the crystal's structure and ground state.", "r²SCAN puts the magnetic metals Cr, Fe and Co too low in energy beside many of their compounds, so one that has been made can seem unstable, most of all where that element is among its competing phases.", "r²SCAN can give a metal moments that are too large, or that the real one lacks, and can choose the wrong order."], "caution": "The crystal's structure or ground state is in some doubt; see the notes after the results.", "values": {"mean_charges_e": {"Co": 0.04, "Au": -0.84, "Zn": 0.25}, "charges_of_unlike_sites_e": {"Zn1": 0.37, "Zn2": 0.2}, "mean_basin_volumes_Å3": {"Co": 12.6, "Au": 19.3, "Zn": 11.9}}, "structure": {"cell": {"a": 3.839, "b": 11.66, "c": 3.586}, "sites": [["Co", "4i", 0, 0.3311, 0], ["Au", "2a", 0, 0, 0], ["Zn", "2c", 0.5, 0, 0.5], ["Zn", "4j", 0, 0.1753, 0.5]], "relaxed_in": "r²SCAN", "starting_structure": "a guess, made by putting other elements into a known structure and scaling its cell"}, "ground_state": {"method": "r²SCAN", "program": "our DFT code", "energy_above_hull_meV_per_atom": 77, "magnetic_order": "ferromagnetic"}, "notes_on_the_results": {"notes": ["The remaining notes are on the crystal's structure and ground state.", "The crystal's relaxation moved far from the starting structure."]}, "run_times": {"this_property": ["Our DFT code, r²SCAN single point with Bader charges (6 atoms, 1,080 k-points, spin-polarised): 1.7 min on 4 vCPUs (AMD EPYC)."]}}